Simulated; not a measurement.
{"material": "Ag(001) on Pd-ended PdCoO₂(0001) (delafossite structure)", "family": "metal films on metallic oxides", "design": {"metal": "Ag(001)", "substrate": "PdCoO2(0001):Pd"}, "interface": "Ag(001) on Pd-ended PdCoO₂(0001) (delafossite structure)", "metal_structure": "fcc", "model": "A clean film on a clean face, at 0 K. It is strained to a common cell with at least six of its atoms to a layer, and never to a smaller one or a multiple of that, even where the two lattices match, so it usually meets the face at many different sites. The work of adhesion is the work to part them, or twice the metal's surface energy if that is less. The contact angle follows from it by the Young–Dupré equation.", "method": "r²SCAN+rVV10 with PAW at 450 eV, in the DFT code. The learned potential PET-MAD searched for the face's reconstruction and the film's placing, and DFT relaxed the lowest that it found, with the ceramic's lower half held and the film's outer layers rigid. There is no dipole correction. Each material's crystal and surface energy, and an insulator's band edges, were calculated once beforehand, and aren't among this design's timed runs.", "check_against_measurements": {"summary": "No measurement of wetting was found for these crystals, so the values are unchecked. On insulating oxides and halides, the same method's changes were 0.73 J/m² off, against 0.84 for predicting none.", "properties": {}}, "warnings": ["This face's ending names its highest atoms, or an ionic crystal's highest cation, which needn't make up its whole outer plane."], "caution": "Some of these results are doubtful; see the notes after them.", "work_of_adhesion_J_per_m2": 2.59, "work_to_part_J_per_m2": 3.17, "work_to_part_before_sides_relax_J_per_m2": 3.29, "work_to_part_by_PET_MAD_J_per_m2": 2.58, "given_back_as_sides_relax_J_per_m2": {"film": 0.06, "ceramic": 0.06}, "contact_angle_degrees": 0, "metal_surface_energy_J_per_m2": 1.29, "ceramic_surface_energy_mean_of_both_faces_J_per_m2": 2.5, "first_layer_above_highest_ceramic_atom_angstrom": 2.17, "first_layer_to_nearest_ceramic_atom": {"Ag–Pd": {"least_angstrom": 2.57, "mean_angstrom": 2.63, "film_atoms": 10, "film_atoms_near_the_least": 10, "near_means_within_angstrom": 0.35}, "Ag–O": {"least_angstrom": 4.52, "mean_angstrom": 4.56, "film_atoms": 10, "film_atoms_near_the_least": 10, "near_means_within_angstrom": 0.35}, "Ag–Co": {"least_angstrom": 5.34, "mean_angstrom": 5.43, "film_atoms": 10, "film_atoms_near_the_least": 10, "near_means_within_angstrom": 0.35}}, "in_the_top_angstrom_of_a_cell_of_the_bare_face": "1 Pd", "area_angstrom2": 82.3, "film_principal_strains": [0.0492, -0.0557], "angle_as_laid_between_film_shortest_in_plane_bond_and_face_shortest_repeat_degrees": 15.3, "k_mesh": [3, 3, 1], "crystals": ["PdCoO₂ is indexed in R-3m, with a = 2.814 Å, c = 17.721 Å, as DFT relaxed it. It started from the Materials Project's entry mp-18919, which PET-MAD relaxed first."], "structure_relaxed_by_PET_MAD": {"cell_angstrom": [[-4.221, 7.31, 0.0], [-7.034, -7.31, 0.0], [0.0, 0.0, 29.475]], "elements": ["Pd", "Pd", "Pd", "Pd", "Pd", "Pd", "Pd", "Pd", "Pd", "Pd", "Pd", "Pd", "O", "O", "O", "O", "O", "O", "O", "O", "O", "O", "O", "O", "Co", "Co", "Co", "Co", "Co", "Co", "Co", "Co", "Co", "Co", "Co", "Co", "O", "O", "O", "O", "O", "O", "O", "O", "O", "O", "O", "O", "Pd", "Pd", "Pd", "Pd", "Pd", "Pd", "Pd", "Pd", "Pd", "Pd", "Pd", "Pd", "O", "O", "O", "O", "O", "O", "O", "O", "O", "O", "O", "O", "Co", "Co", "Co", "Co", "Co", "Co", "Co", "Co", "Co", "Co", "Co", "Co", "O", "O", "O", "O", "O", "O", "O", "O", "O", "O", "O", "O", "Ag", "Ag", "Ag", "Ag", "Ag", "Ag", "Ag", "Ag", "Ag", "Ag", "Ag", "Ag", "Ag", "Ag", "Ag", "Ag", "Ag", "Ag", "Ag", "Ag", "Ag", "Ag", "Ag", "Ag", "Ag", "Ag", "Ag", "Ag", "Ag", "Ag", "Ag", "Ag", "Ag", "Ag", "Ag", "Ag", "Ag", "Ag", "Ag", "Ag"], "positions_angstrom": [[-7.014, -0.833, 15.381], [-5.634, 1.628, 15.499], [-4.249, 4.086, 15.38], [-5.733, -3.274, 15.32], [-4.198, -0.872, 15.354], [-2.848, 1.565, 15.4], [-8.523, -3.312, 15.365], [-8.42, 1.682, 15.394], [-7.068, 4.122, 15.35], [-1.312, -0.795, 15.319], [-7.042, -5.689, 15.328], [-9.774, -0.753, 15.365], [-7.034, -0.815, 13.273], [-5.633, 1.626, 13.303], [-4.23, 4.068, 13.272], [-5.64, -3.25, 13.242], [-4.219, -0.818, 13.261], [-2.819, 1.615, 13.276], [-8.456, -3.253, 13.263], [-8.444, 1.639, 13.273], [-7.04, 4.075, 13.259], [-1.398, -0.804, 13.243], [-7.037, -5.683, 13.243], [-9.842, -0.804, 13.263], [-8.44, 0.006, 12.324], [-7.034, 2.439, 12.331], [-5.63, 4.876, 12.312], [-7.045, -2.434, 12.313], [-5.632, 0.006, 12.332], [-4.231, 2.435, 12.337], [-9.855, -2.435, 12.32], [-5.63, -4.871, 12.307], [-4.226, -2.434, 12.307], [-2.819, 0.002, 12.314], [-8.453, -4.874, 12.314], [-11.253, 0.003, 12.304], [-8.448, -1.619, 11.358], [-7.032, 0.818, 11.365], [-5.629, 3.246, 11.362], [-7.044, -4.06, 11.35], [-5.636, -1.617, 11.355], [-4.228, 0.816, 11.363], [-2.827, 3.248, 11.36], [-9.841, 0.814, 11.352], [-4.217, -4.061, 11.353], [-2.816, -1.622, 11.35], [-1.411, 0.814, 11.35], [-4.22, 5.686, 11.352], [-8.441, -1.624, 9.357], [-7.034, 0.812, 9.357], [-5.627, 3.249, 9.357], [-7.034, -4.061, 9.357], [-5.627, -1.624, 9.357], [-4.22, 0.812, 9.357], [-2.814, 3.249, 9.357], [-9.848, 0.812, 9.357], [-4.221, -4.061, 9.357], [-2.814, -1.624, 9.357], [-1.407, 0.812, 9.357], [-4.22, 5.686, 9.357], [-8.435, -1.63, 7.378], [-7.028, 0.807, 7.378], [-5.622, 3.243, 7.378], [-7.028, -4.067, 7.378], [-5.622, -1.63, 7.378], [-4.215, 0.807, 7.378], [-2.808, 3.243, 7.378], [-9.842, 0.807, 7.378], [-4.215, -4.067, 7.378], [-2.808, -1.63, 7.378], [-1.401, 0.807, 7.378], [-4.215, 5.68, 7.378], [-7.027, -0.819, 6.389], [-5.62, 1.618, 6.389], [-4.214, 4.055, 6.389], [-5.62, -3.255, 6.389], [-4.214, -0.819, 6.389], [-2.807, 1.618, 6.389], [-8.434, -3.255, 6.389], [-8.434, 1.618, 6.389], [-7.027, 4.055, 6.389], [-1.4, -0.819, 6.389], [-7.027, -5.692, 6.389], [-9.841, -0.819, 6.389], [-8.434, -0.006, 5.5], [-7.027, 2.43, 5.5], [-5.62, 4.867, 5.5], [-7.027, -2.443, 5.5], [-5.62, -0.006, 5.5], [-4.213, 2.43, 5.5], [-9.841, -2.443, 5.5], [-5.62, -4.88, 5.5], [-4.213, -2.443, 5.5], [-2.807, -0.006, 5.5], [-8.434, -4.88, 5.5], [-11.248, -0.006, 5.5], [-7.712, -2.298, 17.687], [-4.683, -0.03, 17.782], [-7.319, 0.567, 17.706], [-9.962, 1.192, 17.663], [-1.307, 2.09, 17.659], [-3.958, 2.698, 17.707], [-6.598, 3.3, 17.784], [-4.921, -2.942, 17.754], [-3.583, 5.574, 17.686], [-2.139, -1.082, 17.756], [-6.741, -4.193, 19.768], [-3.53, -2.017, 19.94], [-6.211, -1.276, 19.85], [-8.904, -0.573, 19.8], [-0.319, 0.16, 19.767], [-2.949, 0.93, 19.823], [-5.641, 1.635, 19.886], [-8.331, 2.345, 19.821], [-2.379, 3.846, 19.8], [-5.072, 4.549, 19.85], [-7.822, -2.384, 21.937], [-4.586, -0.191, 21.937], [-7.259, 0.54, 21.937], [-9.932, 1.271, 21.937], [-1.35, 2.002, 21.937], [-4.023, 2.733, 21.937], [-6.696, 3.464, 21.937], [-5.149, -3.115, 21.937], [-3.46, 5.657, 21.937], [-1.913, -0.922, 21.937], [-6.767, -4.211, 23.975], [-3.531, -2.018, 23.975], [-6.204, -1.287, 23.975], [-8.877, -0.556, 23.975], [-0.295, 0.175, 23.975], [-2.968, 0.906, 23.975], [-5.641, 1.637, 23.975], [-8.314, 2.368, 23.975], [-2.405, 3.83, 23.975], [-5.078, 4.561, 23.975]]}, "structure_relaxed_by_DFT": {"cell_angstrom": [[-4.221, 7.31, 0.0], [-7.034, -7.31, 0.0], [0.0, 0.0, 29.475]], "elements": ["Pd", "Pd", "Pd", "Pd", "Pd", "Pd", "Pd", "Pd", "Pd", "Pd", "Pd", "Pd", "O", "O", "O", "O", "O", "O", "O", "O", "O", "O", "O", "O", "Co", "Co", "Co", "Co", "Co", "Co", "Co", "Co", "Co", "Co", "Co", "Co", "O", "O", "O", "O", "O", "O", "O", "O", "O", "O", "O", "O", "Pd", "Pd", "Pd", "Pd", "Pd", "Pd", "Pd", "Pd", "Pd", "Pd", "Pd", "Pd", "O", "O", "O", "O", "O", "O", "O", "O", "O", "O", "O", "O", "Co", "Co", "Co", "Co", "Co", "Co", "Co", "Co", "Co", "Co", "Co", "Co", "O", "O", "O", "O", "O", "O", "O", "O", "O", "O", "O", "O", "Ag", "Ag", "Ag", "Ag", "Ag", "Ag", "Ag", "Ag", "Ag", "Ag", "Ag", "Ag", "Ag", "Ag", "Ag", "Ag", "Ag", "Ag", "Ag", "Ag", "Ag", "Ag", "Ag", "Ag", "Ag", "Ag", "Ag", "Ag", "Ag", "Ag", "Ag", "Ag", "Ag", "Ag", "Ag", "Ag", "Ag", "Ag", "Ag", "Ag"], "positions_angstrom": [[-7.003, -0.845, 15.38], [-5.639, 1.628, 15.501], [-4.262, 4.096, 15.378], [-5.777, -3.281, 15.306], [-4.191, -0.896, 15.343], [-2.869, 1.538, 15.415], [-8.564, -3.345, 15.374], [-8.406, 1.711, 15.408], [-7.076, 4.15, 15.339], [-1.266, -0.78, 15.306], [-7.043, -5.685, 15.324], [-9.732, -0.722, 15.373], [-7.031, -0.811, 13.278], [-5.63, 1.628, 13.313], [-4.228, 4.07, 13.277], [-5.637, -3.251, 13.244], [-4.219, -0.814, 13.263], [-2.819, 1.616, 13.286], [-8.454, -3.25, 13.272], [-8.439, 1.641, 13.283], [-7.035, 4.075, 13.261], [-1.397, -0.801, 13.245], [-7.033, -5.682, 13.247], [-9.839, -0.802, 13.271], [-8.435, 0.008, 12.322], [-7.029, 2.44, 12.327], [-5.626, 4.876, 12.308], [-7.042, -2.432, 12.311], [-5.629, 0.009, 12.327], [-4.226, 2.437, 12.333], [-9.851, -2.433, 12.319], [-5.625, -4.871, 12.303], [-4.223, -2.432, 12.303], [-2.817, 0.006, 12.311], [-8.45, -4.872, 12.313], [-11.248, 0.005, 12.301], [-8.446, -1.616, 11.353], [-7.03, 0.82, 11.358], [-5.626, 3.247, 11.356], [-7.042, -4.058, 11.345], [-5.635, -1.615, 11.349], [-4.227, 0.82, 11.357], [-2.824, 3.251, 11.355], [-9.838, 0.815, 11.347], [-4.214, -4.061, 11.347], [-2.815, -1.62, 11.344], [-1.41, 0.817, 11.346], [-4.218, 5.687, 11.347], [-8.441, -1.624, 9.357], [-7.034, 0.812, 9.357], [-5.627, 3.249, 9.357], [-7.034, -4.061, 9.357], [-5.627, -1.624, 9.357], [-4.22, 0.812, 9.357], [-2.814, 3.249, 9.357], [-9.848, 0.812, 9.357], [-4.221, -4.061, 9.357], [-2.814, -1.624, 9.357], [-1.407, 0.812, 9.357], [-4.22, 5.686, 9.357], [-8.435, -1.63, 7.378], [-7.028, 0.807, 7.378], [-5.622, 3.243, 7.378], [-7.028, -4.067, 7.378], [-5.622, -1.63, 7.378], [-4.215, 0.807, 7.378], [-2.808, 3.243, 7.378], [-9.842, 0.807, 7.378], [-4.215, -4.067, 7.378], [-2.808, -1.63, 7.378], [-1.401, 0.807, 7.378], [-4.215, 5.68, 7.378], [-7.027, -0.819, 6.389], [-5.62, 1.618, 6.389], [-4.214, 4.055, 6.389], [-5.62, -3.255, 6.389], [-4.214, -0.819, 6.389], [-2.807, 1.618, 6.389], [-8.434, -3.255, 6.389], [-8.434, 1.618, 6.389], [-7.027, 4.055, 6.389], [-1.4, -0.819, 6.389], [-7.027, -5.692, 6.389], [-9.841, -0.819, 6.389], [-8.434, -0.006, 5.5], [-7.027, 2.43, 5.5], [-5.62, 4.867, 5.5], [-7.027, -2.443, 5.5], [-5.62, -0.006, 5.5], [-4.213, 2.43, 5.5], [-9.841, -2.443, 5.5], [-5.62, -4.88, 5.5], [-4.213, -2.443, 5.5], [-2.807, -0.006, 5.5], [-8.434, -4.88, 5.5], [-11.248, -0.006, 5.5], [-7.71, -2.335, 17.642], [-4.668, 0.044, 17.712], [-7.326, 0.519, 17.668], [-9.938, 1.27, 17.636], [-1.338, 2.001, 17.638], [-3.951, 2.753, 17.673], [-6.613, 3.226, 17.714], [-4.876, -2.874, 17.683], [-3.597, 5.614, 17.64], [-2.197, -1.169, 17.678], [-6.733, -4.186, 19.651], [-3.533, -2.018, 19.86], [-6.21, -1.264, 19.737], [-8.916, -0.58, 19.696], [-0.33, 0.148, 19.652], [-2.949, 0.929, 19.726], [-5.641, 1.635, 19.794], [-8.333, 2.342, 19.728], [-2.37, 3.855, 19.699], [-5.078, 4.536, 19.739], [-7.822, -2.383, 21.794], [-4.586, -0.19, 21.794], [-7.259, 0.541, 21.794], [-9.932, 1.272, 21.794], [-1.35, 2.003, 21.794], [-4.024, 2.734, 21.794], [-6.696, 3.465, 21.794], [-5.149, -3.114, 21.794], [-3.461, 5.658, 21.794], [-1.913, -0.921, 21.794], [-6.767, -4.211, 23.832], [-3.531, -2.018, 23.832], [-6.204, -1.287, 23.832], [-8.877, -0.556, 23.832], [-0.295, 0.175, 23.832], [-2.968, 0.906, 23.832], [-5.641, 1.637, 23.832], [-8.314, 2.368, 23.832], [-2.406, 3.83, 23.832], [-5.079, 4.561, 23.832]]}, "work_of_adhesion_is_capped": "The calculated work to part is larger than the metal's own work of cohesion, so the work of adhesion is the latter. The work to part is the interface's, and a margin of under about 0.1 J/m² doesn't settle which would break first.", "notes_on_the_results": {"known_limit": "There is no Hubbard U, and no spin unless the metal is a magnet, so the oxide's metal ions at the cut face may be poorly described. "}, "run_times": ["search of a film's placings with PET-MAD (136 atoms): 57 s on 16 vCPUs (AMD EPYC).", "r²SCAN+rVV10 relaxation of a slab, 5 runs (40 to 136 atoms): 34 to 897 s each on 16 vCPUs (AMD EPYC, Intel Xeon)."]}